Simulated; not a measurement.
{"formula": "Sr2AgIn6", "space_group": "C2/m", "property": "orbital make-up of the electronic states", "method": {"name": "r²SCAN, with Löwdin's projections of the states", "program": "our DFT code", "known_error": "In our tests on 61 crystals, our DFT code and VASP agreed within 0.05 eV on a centre and 1 point on a share nine times in ten, but another choice of orbitals often changes a share by 10 to 60% of itself, and typically moves a centre by 0.1 eV, or by 0.3 for an early metal's d and 0.7 for a metal's p."}, "notes": ["Our DFT code projects the states on free atoms' orbitals, made orthogonal by Löwdin's method, and our own script averages over energy, so counts and shares are approximate.", "A shell's centre is the mean energy of the middle 80% of its filled states, over all its element's atoms, and its marks are the means around their 10% and 90% points. Its count includes its share of the bonds, so a formally empty shell has one too.", "Energies are from the Fermi level, and states are counted down to −12 eV, or −17 for In 5s and In 5p. A shell may have gaps between its marks, so its centre is a mean and needn't be a level. Weight in a distant band can pull a mark far out, and the centre too.", "Densities of states are of both spins, and are converged to about 5%, except beside narrow peaks and in dips. Those at the Fermi level are averaged over about 0.1 eV, so beside a steep edge they take in its tail.", "The rest of the states lies in shells that aren't named, such as most elements' outer s, or in no orbital, as between the atoms. Most metals' empty p shells aren't projected on, so their neighbours' counts and shares take in part of that weight.", "The empty d shell of Sr is projected on for the shares, and not for the counts.", "The d shell of Sr is wide enough to take in part of the neighbours' states, so its weight at the Fermi level can be too high.", "These states are calculated without spin–orbit coupling, which would split In 5p."], "caution": "The crystal's structure or ground state is in some doubt; see the notes after the results.", "values": {"filled_shells": {"Ag 4d": {"electrons_per_atom": 9.8, "centre_eV": -5.16, "lower_mark_eV": -5.8, "upper_mark_eV": -4.5}, "In 5s": {"electrons_per_atom": 1.3, "centre_eV": -5.22, "lower_mark_eV": -8.4, "upper_mark_eV": -1.6}, "In 5p": {"electrons_per_atom": 2.2, "centre_eV": -2.72, "lower_mark_eV": -6.9, "upper_mark_eV": -0.5}}, "states_at_the_fermi_level_per_eV_per_atom": 0.34, "mean_states_per_eV_per_atom_in_ranges_from_the_fermi_level": {"−1.5 to 0 eV": 0.46, "−0.3 to 0 eV": 0.38, "0 to 0.3 eV": 0.35, "0 to 1.5 eV": 0.44}, "shares_at_the_fermi_level_percent": {"In 5p": 57, "Sr 4d": 23, "In 5s": 13, "Ag 4d": 2, "the rest": 5}, "states_at_the_fermi_level_per_eV_per_atom_of_its_element": {"Sr 4d": 0.35, "Ag 4d": 0.066, "In 5s": 0.067, "In 5p": 0.29}}, "structure": {"cell": {"a": 11.487, "b": 6.594, "c": 6.812, "beta": 106.58}, "sites": [["Sr", "4i", 0.3527, 0, 0.1498], ["Ag", "2a", 0, 0, 0], ["In", "4i", 0.1185, 0, 0.6858], ["In", "8j", 0.1331, 0.2694, 0.3265]], "relaxed_in": "r²SCAN", "starting_structure": "a calculated one from the Alexandria database"}, "ground_state": {"method": "r²SCAN", "program": "our DFT code", "energy_above_hull_meV_per_atom": 65, "magnetic_order": "none"}, "notes_on_the_results": {"notes": ["Within 1.5 eV of the Fermi level the density of states, per eV and atom and averaged over about 0.1 eV, is highest (0.57) at +1.15 eV. Within 1.5 eV of the Fermi level it is lowest (0.34) at the Fermi level.", "The remaining notes are on the crystal's structure and ground state.", "Another structure of this formula, one from Alexandria in space group P-3m1, lies 21 meV per atom below the crystal."]}, "run_times": {"this_property": ["Our DFT code, r²SCAN single point with density of states, 2 runs (9 atoms, 294 k-points, 1,440-point k-mesh for the density of states): 64 to 82 s each on 16 vCPUs (Intel Xeon).", "Of these, the runs added for the analysis of the shells (methods run: r²SCAN) used 17 vCPU-minutes.", "Of these, the runs added for the analysis of the Fermi level (methods run: r²SCAN) used 22 vCPU-minutes.", "A calculation may also rest on runs that weren't added for it."]}}